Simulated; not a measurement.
{"step": "SiFI* → SiI* + F*", "face": "tetragonal MoSi₂(110)", "about": "Part of a network of reactions for the thermal atomic layer deposition of MoSi2 on itself. The slab was cut from the crystal at rev-vdW-DF2's lattice (a = 3.215, c = 7.867 Å), and is 6.8 Å thick, with its lowest 50% of atoms held and Mo and Si outermost. In rev-vdW-DF2 its surface energy is 8% above that of the lowest face that was tried, (112), at chemical potentials midway between those of the film's equilibria with its two neighbouring solids. In rev-vdW-DF2's tests of this slab with Cl, CO and an adatom, a finer k-mesh than the energies' moved an energy of adsorption by up to 0.005 eV (0.2%), a wider cell (where the site was the same) by 0.007 eV (0.3%), and more held layers by 0.04 eV (2.1%), where the percentages are of those energies' mean size. The film is taken to be this form of the crystal, though it may grow in another, or be amorphous.", "method": "Plane-wave PAW DFT in our DFT code. rev-vdW-DF2 made the structures and vibrations, from starts that learned potentials proposed, and r²SCAN+rVV10, optB88-vdW and RPBE are single points on those structures. optB88-vdW is close kin to rev-vdW-DF2, so their agreement shows little, and RPBE has no dispersion, so it binds large fragments too weakly. A star marks what is adsorbed. Each fragment is alone in its cell on a clean face, where a film that grows is crowded and rough. Energies are electronic, with no zero-point energy unless they say so. The slab is Mo28Si56, with its lowest 42 atoms held, in a cell of 1.25 nm² by 22.5 Å, with a dipole correction. Its k-mesh is 2×2 shifted for structures and 3×3 for energies, which are extrapolated from a Gaussian smearing of 0.2 eV. Each energy had a search for lower electronic states. rev-vdW-DF2's also tested for a magnet, and the other methods have spin only where it found one. Wavenumbers are with the slab held still, so by the reduced mass the stretch of a bond to one of its atoms is too low, by up to about half where that atom is much the lighter. Reactants and products are each at their lowest found, and apart, from runs that aren't among those timed here. Atoms count as bonded within 1.22 times the sum of their covalent radii plus 0.1 Å, and hollows of different stacking aren't told apart.", "search": "The learned potential PET-MAD began 18 scans and 40 guesses with the bonds half made, and refined the lowest, which it also tried at 24 other places. Another learned potential climbed from 32 copies of the lowest tops. DFT tried 2 of the lowest paths, and a lower one may exist. Moves between sites and conformers are taken to be faster than the step. One calculator jumped between all these structures, which is the likely cause of any warning on its trajectory's energy.", "known_errors": ["Against 15 barriers of small molecules on Ru, Rh, Ir and NiAl, derived from measurements (three are those of functionals that match molecular beams, one of them RPBE), the mean absolute error was 0.41 eV (46% of the mean size) in rev-vdW-DF2, 0.50 (55%) in r²SCAN+rVV10, 0.35 (39%) in optB88-vdW and 0.16 (18%) in RPBE. On average rev-vdW-DF2 put the 7 from the gas 0.56 eV (77%) too low, the 5 splittings on the surface 0.29 eV (31%) too low and the 3 recombinations 0.28 eV (22%) too high. In rev-vdW-DF2, 29 differences between them of over 0.2 eV (0.87 on average) were 58% off, and 86% had the right sign. So rev-vdW-DF2 missed our pass mark (0.2 eV and 25%, with differences under 50% off and 85% right in sign). RPBE met it. Trends between faces are barely tested. No measured case had a halogen, a precursor or a large ligand, or was on Mo or a silicide.", "A random 162 steps were searched again on PET-MAD alone, about three times as hard and from another seed. In rev-vdW-DF2 its top was over 0.1 eV lower (about 14% of a typical barrier) in 24, and that much higher in 11. Only 10 of the lower ones were converged saddles that lead to the products, and those were at most 0.5 eV lower.", "As a test of the program alone, VASP made r²SCAN+rVV10 single points on the same structures for 1099 steps of smaller fragments without spin. Its barriers differed from our DFT code's by a mean 0.004 eV (0.6% of their mean size), and by at most 0.03."], "outcome": "On the lowest proposed path DFT couldn't converge this step's saddle, so the barrier is only an estimate, which may be too high or too low. The top is no stationary point: DFT relaxed it with its reacting coordinates held where PET-MAD's path was highest, and with springs on any other bond within the adsorbate that was about to part. ", "reaction_energy_eV": {"rev-vdW-DF2": 0.23, "r²SCAN+rVV10": 0.21, "optB88-vdW": 0.2, "RPBE": 0.25, "range": "0.05 eV, 22% of their mean size (0.03 eV without RPBE)", "signs": "agree"}, "in_rev-vdW-DF2": {"apart": {"SiFI*": "Si to 1 Mo and 1 Si; I to 1 Mo", "F*": "F to 1 Mo", "SiI*": "Si to 2 Mo and 2 Si; I to 1 Mo"}, "at_the_top": {"bonds_to_the_slab_Å": {"F1–Mo(s)": [2.1], "Si2–Si(s)": [2.29], "Si2–Mo(s)": [2.58], "I3–Mo(s)": [2.86]}, "own_bonds_Å": {"Si2–I3": 2.84}, "bader_charge_e": -0.68, "bader_charges_e": {"F1": -0.71, "Si2": 0.36, "I3": -0.32}, "work_function_eV": {"clean": 4.45, "with_it": 4.81}, "d_band_centre_of_the_bonded_atoms_when_clean_eV": -0.11, "largest_move_of_a_slab_atom_Å": 0.27, "wavenumbers_cm-1": "173i 32 56 74 109 129 190 295 347"}}, "run_times": ["a search for a fragment's poses with the learned potential PET-MAD (87 atoms): 787 s on 16 vCPUs (Intel Xeon).", "a search for a step's saddles with the learned potential PET-MAD (87 atoms): 882 s on 16 vCPUs (AMD EPYC).", "rev-vdW-DF2 search for a saddle and its ends in our DFT code, with the learned potential PET-MAD choosing the steps, 2 runs (87 atoms): 1,199 to 2,901 s each on 16 vCPUs (AMD EPYC, Intel Xeon).", "rev-vdW-DF2 relaxation of a slab in our DFT code (84 atoms): 23 s on 16 vCPUs (AMD EPYC).", "rev-vdW-DF2 single point on a slab in our DFT code, with a search for lower electronic states, 3 runs (84 to 87 atoms): 35 to 561 s each on 16 vCPUs (AMD EPYC, Intel Xeon).", "r²SCAN+rVV10 single point on a slab in our DFT code, with a search for lower electronic states, 2 runs (84 to 87 atoms): 110 to 251 s each on 16 vCPUs (AMD EPYC, Intel Xeon).", "optB88-vdW single point on a slab in our DFT code, with a search for lower electronic states, 2 runs (84 to 87 atoms): 38 to 63 s each on 16 vCPUs (AMD EPYC, Intel Xeon).", "RPBE single point on a slab in our DFT code, with a search for lower electronic states, 2 runs (84 to 87 atoms): 38 to 101 s each on 16 vCPUs (Intel Xeon).", "searches for saddles and their ends with a learned potential, and not DFT (87 atoms): 14 s on one shared H100.", "rev-vdW-DF2 force constants of an adsorbate by finite differences in our DFT code (87 atoms): 256 s on 16 vCPUs (AMD EPYC)."]}